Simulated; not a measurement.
{"formula": "NaAg2AsO4", "space_group": "I-42m", "property": "refractive index and optical absorption", "method": {"name": "r²SCAN by independent particles, moved to HSE06's gap, without excitons, local fields, phonons or spin–orbit coupling", "program": "dft", "known_error": "In our tests on 54 crystals with direct gaps over 1.2 eV, it missed the refractive index measured below the gap by 3% on average, while Abbe numbers were about a quarter too high, and absorption near the edge was often only half the measured."}, "notes": ["The onsets share the error of HSE06's gap. In our tests on 80 compounds of Cu or Ag, HSE06 missed the measured gap by 0.35 eV on average, and was usually too narrow.", "The remaining notes are on the crystal's structure and ground state.", "r²SCAN puts Cu's and Ag's filled d levels too high, so such a compound's gap is typically 0.8 to 1.5 eV too narrow, and can close."], "caution": "Some of these results are doubtful; see the notes after them.", "structure": {"cell": {"a": 4.891, "c": 10.055}, "sites": [["Na", "2a", 0, 0, 0], ["Ag", "4d", 0, 0.5, 0.25], ["As", "2b", 0, 0, 0.5], ["O", "8i", 0.2018, 0.2018, 0.404]], "relaxed_in": "r²SCAN", "starting_structure": "a calculated one, made by putting other elements into a structure from the Materials Project or the Crystallography Open Database and relaxing it with the learned potential PET-OMat"}, "values": {"refractive_index_at_long_wavelengths": 1.86, "electronic_permittivity": 3.47, "refractive_index_at_589_nm": 1.96, "refractive_index_at_589_nm_by_polarisation": {"across c": 1.96, "along c": 1.97}, "birefringence_at_long_wavelengths": 0.04, "birefringence_at_589_nm": 0.016, "abbe_number": null, "onset_of_direct_absorption_at_1_per_μm_eV": 2.3, "onset_above_band_gap_eV": 0.08, "onset_of_direct_absorption_at_10_per_μm_eV": 4.66, "direct_absorption_at_589_nm_per_μm": 0, "efficiency_of_an_ideal_solar_cell_0.5_μm_thick_by_direct_absorption_percent": 15.3}, "ground_state": {"method": "r²SCAN", "program": "dft", "energy_above_hull_meV_per_atom": 32, "magnetic_order": "none"}, "notes_on_the_results": {"notes": ["Every transition is moved up by 1.23 eV, which makes the least direct gap 2.29 eV, as in HSE06. The band gap in HSE06 is 2.23 eV, and without phonons nothing is absorbed between the two.", "The transition across r²SCAN's least direct gap, at Γ, is weak: its Kane energy 2|p|²/m is 0.83 eV, as a mean over polarisations (1.2 across c and 0.00 along c). That is summed over the 2 transitions within about 0.03 eV of the lowest. No transition at that point up to 3.0 eV higher has a mean Kane energy of 1 eV.", "Some polarisation reaches 1 per μm at 2.29 eV, and at 2.59 eV all of them do, a spread of 0.30 eV. By axis, it is first reached at 2.29 eV across c and 2.59 eV along c.", "Up to 9 eV, the mean ε₂, smoothed by 0.1 eV, has a peak of 3.0 at 8.1 eV.", "The mean index rises by 0.0605 from 656 to 486 nm, for an Abbe number of 15.9, which doesn't count, since the crystal absorbs at or near those wavelengths.", "Sunlight (AM1.5G) offers 10.1 mA/cm² above the band gap of 2.23 eV, of which a film 500 nm thick on a mirror, with no reflection at its front, absorbs 8.6 by direct transitions. With only the radiative loss of a perfect absorber with that gap, a film's efficiency would be 15.3%. That is as uncertain as the absorption near the edge.", "The shift exceeds the gap that it corrects, so the strength of the absorption near the edge is uncertain.", "Spin–orbit coupling, which is left out, narrows the band gap by 0.07 eV, and may move the onsets by as much."]}, "run_times": {"this_property": ["HSE06 single point with band energies (8 atoms, 147 k-points, bands at 5 k-points): 24 s on 16 vCPUs (Intel Xeon).", "r²SCAN single point with independent-particle optics (8 atoms, 245 k-points, 69 bands, k·p interpolation between the k-points): 31 s on 4 vCPUs (Intel Xeon).", "r²SCAN single point with independent-particle optics (8 atoms, 245 k-points, 1 k-point for the optics, 12 empty bands): 11 s on 4 vCPUs (Intel Xeon).", "Together these used 9.2 vCPU-minutes."]}}